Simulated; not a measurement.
{"formula": "CaIr3B2", "space_group": "P6/mmm", "property": "Mössbauer parameters", "of": {"nucleus": "193Ir"}, "method": {"name": "r²SCAN", "program": "dft", "known_error": "These runs use's own PAW data, which differ from the ground state's."}, "notes": ["Spin–orbit coupling is left out, which can move the gradients at and beside Ir. In our tests it moved some heavy elements' by next to nothing, and Bi's in Bi₂Se₃ by over half."], "values": {"sites": {"Ir": {"isomer_shift_mm_per_s": -0.17, "quadrupole_splitting_mm_per_s": 1.11, "Vzz_1e21_V_per_m2": 7.02, "asymmetry": 0.39, "Vzz_axis": "at right angles to c"}}}, "structure": {"cell": {"a": 5.607, "c": 2.922}, "sites": [["Ca", "1a", 0, 0, 0], ["Ir", "3g", 0.5, 0, 0.5], ["B", "2c", "1/3", "2/3", 0]], "relaxed_in": "r²SCAN", "starting_structure": "a calculated one, made by putting other elements into a structure from the Materials Project or the Crystallography Open Database and relaxing it with the learned potential PET-OMat"}, "ground_state": {"method": "r²SCAN", "program": "dft", "energy_above_hull_meV_per_atom": 10, "magnetic_order": "none"}, "notes_on_the_results": {"notes": ["The parameters are for atoms at rest. Velocities are for the γ ray of 73 keV. The splitting has the sign of eQVzz, for the ground level's tabulated quadrupole moment Q of +751 mb (Stone, IAEA, INDC(NDS)-0833, 2021).", "By Löwdin's projections in the DFT code, Ir's d orbitals hold 7.90 electrons, and dxy + dx²−y² − (dxz + dyz)/2 − dz² is −0.48, with z along the axis of Vzz. These counts move charge from anions to cations, so they compare only between sites with like neighbours, and to about 0.03 electron. A positive imbalance makes Vzz more positive, but uneven p orbitals, which aren't counted, often outweigh it.", "The isomer shift is against Ir metal, from the density at the nucleus by a straight line that is fitted to the measured shifts of 7 sites. So few sites make the known error itself unsure, and five of them are complex ions, which we calculated in salts of our own choice."]}, "run_times": {"this_property": ["r²SCAN single point with electric field gradients (6 atoms, 6,300 k-points): 58 s on 4 vCPUs (Intel Xeon).", "r²SCAN single point with electric field gradients on a coarser k-mesh as a check (6 atoms, 3,168 k-points): 30 s on 4 vCPUs (Intel Xeon).", "r²SCAN single point (6 atoms, 1,377 k-points): 11 s on 4 vCPUs (AMD EPYC).", "Together these used 6.6 vCPU-minutes."]}}